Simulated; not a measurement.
{"formula": "MnBrF", "space_group": "P2_1/m", "property": "relaxed structure and formation energy", "method": {"name": "r²SCAN+U+rVV10 (U = 1.7 eV on Mn)", "program": "dft", "known_error": "On oxides and halides with a U in our tests, it missed measured formation enthalpies by 0.03 eV per atom and volumes by 2% on average; but in 131 F-rich crystals, r²SCAN+rVV10, mostly without a U, made every volume smaller than the measured one, by 6% on average. Its competing phases and elements may have used any of our builds. Put on one zero, their energies agreed within 0.13 meV per atom in nine of ten, but about one magnetic run in fifty ended in another state."}, "notes": ["A learned potential took the relaxation's first steps, and DFT finished it. No distortion of lower symmetry was looked for, except any that an order of spins or orbitals brings, so the crystal may be unstable against one.", "The hull is built from a list of measured and predicted phases of these elements, in the same method. Most of those were relaxed by a learned potential and then loosely by DFT, which in a few left the potential's cell as it was.", "The energies of the metals with a U, and of O₂, F₂ and Cl₂, each have a shift that is fitted to measured formation enthalpies.", "In our tests on fluorides of Cr and Co, the method favoured the metal's higher valence by about 0.2 eV per metal atom, which bears on the energy above the hull.", "The formation energy is relative to Mn's fitted energy, solid Br₂ and F₂'s fitted energy.", "Our list of phases has no other structure of this formula, so none was compared.", "Its gap is called direct or indirect in the zone of the magnetic cell, which is twice as large as the crystal's primitive cell and folds its bands.", "In our tests on five chlorides and bromides, the gap in r²SCAN with a U was up to 1.5 eV too narrow. We have tested no fluoride, whose gap may be several eV too narrow.", "r²SCAN+U+rVV10 can choose the wrong magnetic order, or give one to a crystal that really has none."], "values": {"formation_energy_eV_per_atom": -2.047, "energy_above_hull_meV_per_atom": 55, "band_gap_eV": 3.73, "gap_is_direct": false, "least_direct_gap_eV": 3.75, "density_g_per_cm3": 4.13, "volume_Å3_per_atom": 20.61, "magnetic_order": "antiferromagnetic", "kind_of_order_is_decided_in_this_method": true, "net_moment_μB_per_formula_unit": 0.0, "dimensions_of_bonding": 2, "is_polar": false, "nearest_neighbours_Å": {"Mn–F": 2.11, "Mn–Br": 2.63}, "neighbours": {"Mn": "3 F (1 at 2.11 and 2 at 2.15 Å) and 3 Br (1 at 2.63 and 2 at 2.71 Å)", "Br": "3 Mn (1 at 2.63 and 2 at 2.71 Å)", "F": "3 Mn (1 at 2.11 and 2 at 2.15 Å)"}, "shortest_distances_of_other_pairs_Å": {"Mn–Mn": 3.35}, "lowest_mixture_of_other_formulas": [{"formula": "MnBr2", "space_group": "P-3m1", "share_of_atoms": 0.5, "formation_energy_eV_per_atom": -1.259, "structure_is_from": "the Materials Project"}, {"formula": "MnF2", "space_group": "Pbcn", "share_of_atoms": 0.5, "formation_energy_eV_per_atom": -2.944, "structure_is_from": "the Materials Project"}], "energy_above_that_mixture_meV_per_atom": 55}, "structure": {"cell": {"a": 5.931, "b": 3.627, "c": 6.157, "beta": 111}, "sites": [["Mn", "2e", 0.2357, 0.25, 0.4943], ["Br", "2e", 0.6827, 0.25, 0.7953], ["F", "2e", 0.8545, 0.25, 0.3674]], "relaxed_in": "r²SCAN+U+rVV10 (U = 1.7 eV on Mn)", "before_relaxation": {"source": "a calculated one from the Alexandria database", "space_group": "P2_1/m", "cell": {"a": 6.145, "b": 3.675, "c": 6.848, "beta": 112.27}, "sites": [["Mn", "2e", 0.2328, 0.25, 0.4973], ["Br", "2e", 0.6843, 0.25, 0.7629], ["F", "2e", 0.8542, 0.25, 0.3737]]}}, "notes_on_the_results": {"notes": ["Through its 3 Br and 3 F, Mn shares edges with 6 Mn.", "The strongest bonds, judged by their lengths, form layers, and the shortest contact between those is Br–F at 3.30 Å.", "The MnF₂ in the mixture lies 3 meV per atom below its usual form, which is in space group P4_2/mnm (COD 9007535).", "Occupations of the d shells' natural orbitals, out of 1 for each spin, with U = 1.7 eV on Mn: Mn, majority 1.00 × 5 and minority 0.08 × 2, 0.03 × 2, 0.02."]}, "run_times": {"relaxation_and_ground_state": ["The learned potential PET-OMat, first guess at the structure, which DFT may not use (6 atoms): 14 s on 4 vCPUs (AMD EPYC).", "r²SCAN+U+rVV10 single point (6 atoms, 80 k-points, spin-polarised): 7 s on 4 vCPUs (AMD EPYC 9R45).", "r²SCAN+U+rVV10 relaxation, 5 runs (spin-polarised): from 12 s (6 atoms, 80 k-points, 2 steps) to 40 s (12 atoms, 40 k-points, 8 steps) on 4 vCPUs, summing to 98 s.", "r²SCAN+U+rVV10 relaxation (12 atoms, 168 k-points, spin-polarised, 2 steps): 3 s on one H100 GPU.", "r²SCAN+U+rVV10 single point, 15 runs (spin-polarised, light settings): from 8 s (6 atoms, 96 k-points) to 22 s (6 atoms, 192 k-points) on 4 vCPUs (Intel Xeon), summing to 3.4 min.", "r²SCAN+U+rVV10 single point, 7 runs (12 atoms, spin-polarised, light settings): from 4 s (40 k-points) to 12 s (105 k-points) on 16 vCPUs, summing to 52 s.", "r²SCAN+U+rVV10 relaxation, 2 runs (6 atoms, spin-polarised): 22 s (336 k-points, 2 steps) and 23 s (80 k-points, 9 steps) on 16 vCPUs (Intel Xeon).", "r²SCAN+U+rVV10 single point with band energies, 2 runs (12 atoms, 168 k-points, spin-polarised): 35 s (bands at 15 k-points) and 36 s (bands at 102 k-points) on 4 vCPUs (Intel Xeon).", "Together these used 52 vCPU-minutes and 3 s of an H100."]}}